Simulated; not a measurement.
{"formula": "La2MoO6", "space_group": "I4_1/acd", "property": "point defect", "of": {"defect": "N on O's site", "site": ["O", "32g", 0.1667, 0.0816, 0.8398]}, "method": {"name": "HSE06 supercell at one k-point, with the atoms held where r²SCAN left them after a search in PBEsol, and corrected for its size", "program": "VASP 6.6.1, with our DFT code for the band gap and the permittivities, and pydefect 0.10.1 for the correction", "known_error": "Only two deep acceptors' levels were checked, which were 0.06 and 0.13 eV deeper than measured."}, "notes": ["VASP then ran HSE06 on six of the defect's structures and on the perfect cell, with the atoms held. Those are the states that were stable in r²SCAN or might become so, and the hybrid hasn't tested any other charge. The valence-band top is the perfect cell's highest level, moved by r²SCAN's step from its k-point to the true top, and the gap of 4.0 eV is HSE06's by our DFT code.", "Each charge's spin was chosen at a k-point that splits degenerate levels, and in PBEsol unless another came close there, so a higher one may be the true one. Only the nearest neighbours are listed, so longer bonds may be left out.", "The remaining notes are on the crystal's structure and ground state.", "In a wide-gap oxide of Ti, V, Nb, Ta, Mo or W, the gap in r²SCAN is typically 0 to 15% below the measured edge of absorption, by our tests."], "caution": "Some of these results are doubtful; see the notes after them.", "values": {"host_band_gap_eV": 4.0, "stable_charges": [3, 2, 1, -1], "transition_levels": [{"charges": "+3/+2", "above_valence_band_eV": 0.66, "below_conduction_band_eV": 3.34}, {"charges": "+2/+1", "above_valence_band_eV": 0.85, "below_conduction_band_eV": 3.16}, {"charges": "+1/-1", "above_valence_band_eV": 1.73, "below_conduction_band_eV": 2.27}]}, "structure": {"origin_choice": 2, "cell": {"a": 5.8, "c": 32.116}, "sites": [["La", "16d", 0, 0.25, 0.0385], ["Mo", "8a", 0, 0.25, 0.375], ["O", "16e", 0.2439, 0, 0.25], ["O", "32g", 0.1667, 0.0816, 0.8398]], "relaxed_in": "r²SCAN", "starting_structure": "a calculated one from the Materials Project"}, "ground_state": {"method": "r²SCAN", "program": "our DFT code", "energy_above_hull_meV_per_atom": 0, "magnetic_order": "none"}, "notes_on_the_results": {"notes": ["Charges from +3 to −1 were calculated, in a supercell of 144 atoms whose images lie 11.6 Å apart. There, at one mean-value k-point, away from Γ, VASP relaxed 17 defect structures with PBEsol, and then, with r²SCAN, the best at each charge that the defect held. A relaxation stops, often at its first step in the second functional, once it is predicted to gain under 4 meV more in the first or 8 meV in the second, and that gain is counted. One that runs out of steps may have up to 50 meV left. The size correction (after Kumagai and Oba) uses a static permittivity of 13.6 to 15.5 by axis. Of two sites it is on the one that is lowest at a charge of −1, by 1.45 eV in PBEsol. Its other charges were started only there, and on another site its levels may differ.", "As the Fermi level rises through the gap, the defect's charge goes from +3 to +2, then +1, then −1. (+3/+2) lies 0.66 eV above the valence-band top and 3.34 eV below the conduction-band bottom. (+2/+1) lies 0.85 eV above the valence-band top and 3.16 eV below the conduction-band bottom. (+1/−1) lies 1.73 eV above the valence-band top and 2.27 eV below the conduction-band bottom. It takes more than one electron at once (negative U), and there the charge 0 lies 0.23 eV higher.", "Counting from the valence-band top, the study from r²SCAN's energies, in the same gap, has (+3/+2) at 0.56 eV; (+2/+1) at 0.74 eV; (+1/−1) at 1.60 eV.", "At a charge of −1, it has 1 Mo at 1.75 Å, where O had 1 Mo at 1.78 Å. At a charge of +1, it has 1 O at 1.43 Å and 1 Mo at 1.88 Å, where O had 1 Mo at 1.78 Å, and lies 0.6 Å off the site. At a charge of +2, with one unpaired electron and 77% of the atoms' spin on one N and one O, it has 1 O at 1.32 Å, where O had 1 Mo at 1.78 Å (of which 1 Mo is now 2.00 Å away), and lies 0.7 Å off the site, and one O atom has moved 0.7 Å towards the defect's site. At a charge of +3, with two unpaired electrons and 84% of the atoms' spin on one N and one O, it has 1 O at 1.24 Å, where O had 1 Mo at 1.78 Å (of which 1 Mo is now 2.17 Å away), and lies 0.8 Å off the site, and one O atom has moved 0.8 Å towards the defect's site.", "At a charge of −1, HSE06 leaves a force of 1.2 eV/Å, net of any in the perfect cell, on an atom, so that state might gain up to some tenths of an eV by relaxing.", "The charge +2 is stable by only 0.09 eV, which is within this method's error, so it may not be stable at all. In the study in r²SCAN, the last hole at a charge of +3 is bound hardly more deeply, if at all, than one that traps itself in the perfect crystal, which gains 0.57 eV with its self-interaction avoided. So it may belong or pass to the host, and that charge may not be stable. In such a compound of Mo, HSE06's gap may be too wide as well as too narrow, and the levels' depths err with it."]}, "run_times": {"this_property": ["Our DFT code, r²SCAN single point (36 atoms, 25 k-points): 23 s on 4 vCPUs (AMD EPYC).", "Our DFT code, HSE06 single point with band energies (36 atoms, 25 k-points, bands at 3 k-points): 5.9 min on 16 vCPUs (AMD EPYC).", "Our DFT code, r²SCAN single point with band energies (36 atoms, 49 k-points, bands at 4 k-points): 15 s on 16 vCPUs (AMD EPYC).", "Our DFT code, r²SCAN DFPT Γ-point phonons, permittivity and Born charges with their ground state (36 atoms, 25 k-points, further k-points of its own for the field's response): 2.3 min on 16 vCPUs (AMD EPYC).", "pydefect, finite-size charge corrections, 31 runs: 2 to 5 s each on 4 vCPUs, summing to 89 s.", "Its runs, timed or not, include those on the perfect crystal, and the semilocal search for the defect's structures."]}}